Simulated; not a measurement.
{"formula": "Tl2O2BrCl", "space_group": "Pmm2", "property": "relaxed structure and formation energy", "method": {"name": "r²SCAN+rVV10", "program": "our DFT code", "known_error": "On layered crystals in our tests, it missed measured formation enthalpies by 0.08 eV per atom and volumes by 1.9% on average. Its competing phases and elements may have used any of our builds. Put on one zero, their energies agreed within 0.13 meV per atom in nine of ten, but about one magnetic run in fifty ended in another state."}, "notes": ["A learned potential took the relaxation's first steps, and DFT finished it. No distortion of lower symmetry was looked for, except any that an order of spins or orbitals brings, so the crystal may be unstable against one.", "The values with spin–orbit coupling rest on a further run, with no atom moved. All the others leave it out. In our tests on six compounds, our DFT code and VASP differed by 0.01 eV per atom on average in the coupling's effect on the formation energy.", "The hull is built from a list of measured and predicted phases of these elements, in the same method. Most of those were relaxed by a learned potential and then loosely by DFT, which in a few left the potential's cell as it was.", "Without spin–orbit coupling, which lowers free atoms of Tl, Pb, Bi and Po, the cohesive energy is too high.", "A label such as Tl1 counts that element's sites, in the structure's order.", "Our list of phases has no other structure of this formula, so none was compared."], "caution": "Some of these results are doubtful; see the notes after them.", "values": {"formation_energy_eV_per_atom": -0.808, "energy_above_hull_meV_per_atom": 1, "cohesive_energy_eV_per_atom": 3.01, "band_gap_eV": 1.04, "gap_is_direct": false, "least_direct_gap_eV": 1.15, "density_g_per_cm3": 7.03, "volume_Å3_per_atom": 21.91, "magnetic_order": "none", "formation_energy_with_spin_orbit_eV_per_atom": -0.778, "band_gap_with_spin_orbit_eV": 1.05, "least_direct_gap_with_spin_orbit_eV": 1.11, "dimensions_of_bonding": 2, "is_polar": true, "nearest_neighbours_Å": {"Tl–O": 2.21, "Tl–Cl": 2.62, "Tl–Br": 2.73}, "neighbours": {"Tl1": "4 O (2 at 2.21 and 2 at 2.34 Å) and 2 Cl at 2.62 Å", "Tl2": "4 O (2 at 2.21 and 2 at 2.35 Å) and 2 Br at 2.73 Å", "Br": "2 Tl at 2.73 Å (86° apart)", "Cl": "2 Tl at 2.62 Å (91° apart)", "O1": "4 Tl (2 at 2.21 and 2 at 2.35 Å)", "O2": "4 Tl (2 at 2.21 and 2 at 2.34 Å)"}, "shortest_distances_of_other_pairs_Å": {"Tl–Tl": 3.52}, "lowest_mixture_of_other_formulas": [{"formula": "TlOBr", "space_group": "Pmmn", "share_of_atoms": 0.5, "formation_energy_eV_per_atom": -0.731, "structure_is_by_analogy": true}, {"formula": "TlOCl", "space_group": "Pmmn", "share_of_atoms": 0.5, "formation_energy_eV_per_atom": -0.887, "structure_is_by_analogy": true}], "energy_above_that_mixture_meV_per_atom": 1}, "structure": {"cell": {"a": 3.731, "b": 4.181, "c": 8.426}, "sites": [["Tl", "1a", 0, 0, 0], ["Tl", "1d", 0.5, 0.5, 0.2537], ["Br", "1b", 0, 0.5, 0.4895], ["Cl", "1c", 0.5, 0, 0.7819], ["O", "1b", 0, 0.5, 0.0844], ["O", "1c", 0.5, 0, 0.1668]], "relaxed_in": "r²SCAN+rVV10", "before_relaxation": {"source": "a calculated one from the Open Quantum Materials Database", "space_group": "Pmm2", "cell": {"a": 3.748, "b": 4.253, "c": 8.76}, "sites": [["Tl", "1a", 0, 0, 0], ["Tl", "1d", 0.5, 0.5, 0.2489], ["Br", "1b", 0, 0.5, 0.479], ["Cl", "1c", 0.5, 0, 0.7876], ["O", "1b", 0, 0.5, 0.0835], ["O", "1c", 0.5, 0, 0.1629]]}}, "notes_on_the_results": {"notes": ["Through its 2 Cl and 4 O, Tl1 shares edges with 6 Tl, and corners with 2 Tl (Tl–O–Tl 142°). Through its 2 Br and 4 O, Tl2 shares edges with 6 Tl, and corners with 2 Tl (Tl–O–Tl 141°).", "The strongest bonds, judged by their lengths, form layers, and the shortest contact between those is Br–Cl at 3.73 Å.", "The formation energy is relative to hcp Tl, solid Br₂, Cl₂ molecules and O₂ molecules.", "No moments survive from a start with parallel spins.", "The band gap is indirect, from the zone-boundary point k = (0.5, 0.5, 0) to Γ. The least direct gap lies at Γ. Here k is in the reciprocal axes of the conventional cell.", "At its size, the gap in r²SCAN+rVV10 is typically 20 to 40% too narrow, by our tests, and can be under half the real one."]}, "run_times": {"relaxation_and_ground_state": ["The learned potential PET-MAD, first guess at the structure, which DFT may not use (6 atoms): 12 s on 4 vCPUs (AMD EPYC).", "Our DFT code, r²SCAN+rVV10 single point, 2 runs (6 atoms): 4 s (48 k-points) and 7 s (64 k-points, spin-polarised) on 4 vCPUs (AMD EPYC).", "Our DFT code, r²SCAN+rVV10 relaxation (6 atoms, 144 k-points, 8 steps): 12 s on 4 vCPUs (AMD EPYC).", "Our DFT code, r²SCAN+rVV10 relaxation (6 atoms, 294 k-points, 2 steps): 10 s on 16 vCPUs (Intel Xeon).", "Our DFT code, r²SCAN+rVV10 single point with band energies, 2 runs (6 atoms, 64 k-points): 9 s (bands at 85 k-points) and 9 s (bands at 9 k-points) on 4 vCPUs.", "Our DFT code, r²SCAN+rVV10+SOC single point with band energies (6 atoms, 48 k-points, bands at 11 k-points): 17 s on 4 vCPUs (Intel Xeon).", "Together these used 7.3 vCPU-minutes."]}}